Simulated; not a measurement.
{"formula": "Ba3Sr4O7", "space_group": "Immm", "property": "point defect", "of": {"defect": "La on Ba's site", "site": ["Ba", "2a", 0, 0, 0]}, "method": {"name": "HSE06 supercell at one k-point, with the atoms held where r²SCAN left them after a search in PBEsol, and corrected for its size", "program": "VASP 6.6.1, with our DFT code for the band gap and the permittivities, and pydefect 0.10.1 for the correction", "known_error": "Twenty donors' levels were 0.13 eV from measured ones on average, but the eight deeper than 0.1 eV were 0.3 off and the worst 1.2."}, "notes": ["Charges from +1 to −1 were calculated, in a supercell of 84 atoms whose images lie 11.3 Å apart. There, at one mean-value k-point, away from Γ, VASP relaxed eleven defect structures with PBEsol, and then, with r²SCAN, the best at each charge that the defect held. A relaxation stops, often at its first step in the second functional, once it is predicted to gain under 4 meV more in the first or 8 meV in the second, and that gain is counted. One that runs out of steps may have up to 50 meV left. The size correction (after Kumagai and Oba) uses a static permittivity of 28 to 43 by axis. Of two sites it is on the one that is lowest at a charge of +1, by 0.14 eV in PBEsol. Its other charges were started only there, and on another site its levels may differ.", "Only the nearest neighbours are listed, so longer bonds may be left out.", "The remaining notes are on the crystal's structure and ground state.", "The gap in r²SCAN is typically 20 to 30% too narrow, by our tests."], "caution": "Some of these results are doubtful; see the notes after them.", "values": {"host_band_gap_eV": 3.86, "stable_charges": [1, 0], "transition_levels": [{"charges": "+1/0", "above_valence_band_eV": 3.86, "below_conduction_band_eV": 0.0, "kind": "shallow donor"}]}, "structure": {"cell": {"a": 3.763, "b": 5.336, "c": 26.466}, "sites": [["Ba", "2a", 0, 0, 0], ["Ba", "4i", 0, 0, 0.1451], ["Sr", "4i", 0, 0, 0.2852], ["Sr", "4i", 0, 0, 0.4282], ["O", "2d", 0.5, 0, 0.5], ["O", "4j", 0.5, 0, 0.0735], ["O", "4j", 0.5, 0, 0.2221], ["O", "4j", 0.5, 0, 0.3597]], "relaxed_in": "r²SCAN", "starting_structure": "a calculated one from the Materials Project"}, "ground_state": {"method": "r²SCAN", "program": "our DFT code", "energy_above_hull_meV_per_atom": 36, "magnetic_order": "none"}, "notes_on_the_results": {"notes": ["VASP then ran HSE06 on two of the defect's structures and on the perfect cell, with the atoms held. Those are the states that were stable in r²SCAN or might become so, with any other spin that lay lowest in PBEsol but that neither of the two could hold, and the hybrid hasn't tested any other charge. The valence-band top is the perfect cell's highest level, moved by r²SCAN's step from its k-point to the true top, and the gap of 3.9 eV is HSE06's by our DFT code.", "As the Fermi level rises through the gap, the defect's charge goes from +1 to 0. (+1/0) is shallow: no deeper state of its electron was found, and a hydrogen-like model with a calculated band mass of 0.5 free-electron masses binds it by under 0.01 eV. No negative state was found to be stable in the gap.", "Counting from the valence-band top, the study from r²SCAN's energies, in the same gap, has (+1/0) shallow, under 0.01 eV from the conduction-band bottom by a hydrogen-like model.", "At a charge of +1, it has 6 O at 2.48 Å, where Ba had 6 O at 2.67 to 2.71 Å.", "In HSE06 some of the charge is in a band at a charge of 0, so that state is left out.", "Where La has a partly filled d or f shell, its levels are less sure, since its structures and spins come from semilocal functionals, and a hybrid too can misplace such a shell. At a charge of −1 the extra electrons spread widely from each of the search's usual starting structures that settled in PBEsol, whose conduction band lies too low. So four distorted starting structures were relaxed again at a k-point where that band lies 0.54 eV higher. None gave a settled structure with those electrons localised in the gap. A DX centre isn't ruled out.", "These further numbers aren't settled. A state at a charge of 0 isn't counted, since some of the charge is in a band. If it is counted, then by HSE06's own states, at +1 and 0, (+1/0) lies 0.08 eV below the conduction-band bottom. The energy of so spread an electron depends on the cell. At its one k-point, the perfect crystal's lowest empty level lies 0.10 eV above the conduction-band bottom, and the electron gains up to 0.08 eV by exchange with itself.", "A shallow level's depth isn't the hybrid's own, since the model takes its mass and permittivity from the study in r²SCAN. HSE06 often makes so wide a gap too narrow, by a few tenths of an eV or, in the widest, by over 2 eV, so levels may lie further from one edge or both than is given, and one just inside the true gap may be missed."]}, "run_times": {"this_property": ["Our DFT code, r²SCAN single point (14 atoms, 48 k-points): 7 s on 4 vCPUs (Intel Xeon 6975P-C).", "Our DFT code, HSE06 single point with band energies (14 atoms, 49 k-points, bands at 3 k-points): 86 s on 16 vCPUs (AMD EPYC).", "Our DFT code, r²SCAN single point with band energies (14 atoms, 120 k-points, bands at 4 k-points): 12 s on 4 vCPUs (Intel Xeon 6975P-C).", "Our DFT code, r²SCAN DFPT Γ-point phonons, permittivity and Born charges with their ground state (14 atoms, 49 k-points, further k-points of its own for the field's response): 91 s on 4 vCPUs (Intel Xeon 6975P-C).", "pydefect, finite-size charge corrections, 11 runs: 2 to 3 s each on 4 vCPUs, summing to 27 s.", "Its runs, timed or not, include those on the perfect crystal, and the semilocal search for the defect's structures."]}}